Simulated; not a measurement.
{"formula": "FrCuCoS2", "space_group": "I-4m2", "property": "band gap", "method": {"name": "HSE06, without phonons or spin–orbit coupling, but for the values that name the coupling", "program": "dft", "known_error": "In our tests on 44 magnetic insulators of 3d metals, HSE06 missed the measured gap, mostly an edge of absorption, by 0.7 eV on average, and was usually too wide."}, "notes": ["Whether the gap is direct is judged in the zone of the magnetic cell, which is twice as large as the crystal's primitive cell and folds its bands.", "HSE06 can open a false gap in a magnetic chalcogenide, pnictide or intermetallic compound of V, Cr, Fe, Co or Ni that is really a metal, or make a real gap far too wide: in one of our tests three times the measured one.", "That is with the moments along c, and is only an estimate, since a magnet's band edges may be other states in the two methods.", "The remaining notes are on the crystal's structure and ground state.", "Nearly all the compounds of Fr from which the hull is built are copies of like elements' compounds, so a missing competing phase is likelier than usual.", "r²SCAN's large moments can open a gap in a chalcogenide or pnictide of Fe, Co or Ni that is really a metal, as FeSe is, though a real gap may also be over twice as wide.", "r²SCAN can choose the wrong magnetic order, or give one to a crystal that really has none."], "values": {"band_gap_eV": 2.15, "gap_type": "indirect", "least_direct_gap_eV": 2.53, "band_gap_with_spin_orbit_eV": 2.15}, "structure": {"cell": {"a": 3.991, "c": 14.271}, "sites": [["Fr", "2a", 0, 0, 0], ["Cu", "2c", 0, 0.5, 0.25], ["Co", "2d", 0, 0.5, 0.75], ["S", "4e", 0, 0, 0.3371]], "relaxed_in": "r²SCAN", "starting_structure": "a guess, made by putting other elements into another crystal's structure, with its cell estimated from like compounds, by learned potentials and a fit to DFT's volumes"}, "ground_state": {"method": "r²SCAN", "program": "dft", "energy_above_hull_meV_per_atom": 1, "band_gap_eV": 0.72, "band_gap_with_spin_orbit_eV": 0.72, "magnetic_order": "antiferromagnetic"}, "notes_on_the_results": {"notes": ["Spin–orbit coupling doesn't change the gap in r²SCAN on this structure, and so is taken not to change HSE06's."]}, "run_times": {"this_property": ["HSE06 single point with band energies (10 atoms, 36 k-points, bands at 6 k-points, spin-polarised): 46 s on 32 vCPUs (Intel Xeon)."]}}